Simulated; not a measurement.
{"formula": "MgZn2(AsO4)2", "space_group": "P2_1/c", "property": "point defect", "of": {"defect": "Li on Mg's site"}, "method": {"name": "DD-RSH-CAM supercell at one k-point, with the atoms held where r²SCAN left them after a search in PBEsol, and corrected for its size", "program": "VASP 6.6.1, with our DFT code for the band gap and the permittivities, and pydefect 0.10.1 for the correction", "known_error": "Four deep acceptors' levels were 0.4 to 1.2 eV deeper than measured."}, "notes": ["Charges from +1 to −1 were calculated, in a supercell of 78 atoms whose images lie 9.9 Å apart. There, at one mean-value k-point, away from Γ, VASP relaxed eight defect structures with PBEsol, and then, with r²SCAN, the best at each charge that the defect held. A relaxation stops, often at its first step in the second functional, once it is predicted to gain under 4 meV more in the first or 8 meV in the second, and that gain is counted. One that runs out of steps may have up to 50 meV left. The size correction (after Kumagai and Oba) uses a static permittivity of 6.4 to 8.3 by axis.", "Only the nearest neighbours are listed, so longer bonds may be left out.", "In our tests on nine oxides of Zn, Cd or main-group metals, DD-RSH-CAM's gap was always wider than the measured one, by 0.7 eV on average. So this gap may be too wide, and levels may lie nearer one edge or both than is given.", "The remaining notes are on the crystal's structure and ground state.", "The gap in r²SCAN is typically 20 to 30% too narrow, by our tests."], "caution": "Some of these results are doubtful; see the notes after them.", "values": {"host_band_gap_eV": 7.4, "stable_charges": [0, -1], "further_charges_may_be_stable": true, "transition_levels": [{"charges": "0/-1", "above_valence_band_eV": 2.38, "below_conduction_band_eV": 5.02}]}, "structure": {"cell": {"a": 5.296, "b": 8.401, "c": 8.871, "beta": 119.76}, "sites": [["Mg", "2a", 0, 0, 0], ["Zn", "4e", 0.0175, 0.1388, 0.6127], ["As", "4e", 0.3536, 0.6939, 0.3062], ["O", "4e", 0.1762, 0.6278, 0.7436], ["O", "4e", 0.2132, 0.5668, 0.1357], ["O", "4e", 0.2753, 0.6365, 0.4595], ["O", "4e", 0.2847, 0.1982, 0.1155]], "relaxed_in": "r²SCAN", "starting_structure": "a calculated one from the Materials Project"}, "ground_state": {"method": "r²SCAN", "program": "our DFT code", "energy_above_hull_meV_per_atom": 0, "magnetic_order": "none"}, "notes_on_the_results": {"notes": ["VASP then ran DD-RSH-CAM on three of the defect's structures and on the perfect cell, with the atoms held. Those are the states that were stable in r²SCAN or might become so, and the hybrid hasn't tested any other charge. The valence-band top is the perfect cell's highest level, moved by r²SCAN's step from its k-point to the true top, and the gap of 7.4 eV is DD-RSH-CAM's by our DFT code. DD-RSH-CAM's share of exact exchange falls from 100% at short range to 34% at long range, which is the inverse of the crystal's electronic permittivity, and is half way between at 0.4 Å.", "As the Fermi level rises through the gap, the defect's charge goes from 0 to −1. (0/−1) lies 2.38 eV above the valence-band top and 5.02 eV below the conduction-band bottom. No positive state was found to be stable in the gap (but no starting structure put a second hole into the first one's distortion).", "Counting from the valence-band top, the study from r²SCAN's energies, in HSE06's gap of 4.9 eV, has (0/−1) at 1.51 eV. That puts (0/−1) 3.38 eV below HSE06's conduction-band bottom. That study's energy at a charge of 0 isn't plain r²SCAN's, whose self-interaction tends to spread a carrier. The trapped hole's energy is taken from its orbital, as calculated in the same structure without that carrier.", "At a charge of −1, it has 6 O at 2.06 to 2.27 Å, where Mg had 6 O at 2.02 to 2.17 Å. At a charge of 0, with one unpaired electron and 70% of the atoms' spin on one O, it has 6 O at 1.97 to 2.25 Å, where Mg had 6 O at 2.02 to 2.17 Å.", "At a charge of 0, DD-RSH-CAM leaves a force of 1.9 eV/Å, net of any in the perfect cell, on an atom, so that state might gain up to some tenths of an eV by relaxing. With self-interaction taken out, the study in r²SCAN traps a hole 1.51 eV from the valence-band top, at a charge of 0. Methods can differ by half an eV or more on such a carrier, even on one structure."]}, "run_times": {"this_property": ["Our DFT code, r²SCAN DFPT permittivity and Born charges with their ground state (26 atoms, 36 k-points, further k-points of its own for the field's response): 51 s on 4 vCPUs (AMD EPYC).", "Our DFT code, RPA@r²SCAN dielectric matrix at one q-point with its ground state (26 atoms, 2 k-points, 1,429 empty bands, 150 eV screening cutoff): 22 s on 16 vCPUs (AMD EPYC).", "Our DFT code, DD-RSH-CAM single point (26 atoms, 20 k-points): 50 s on 16 vCPUs (AMD EPYC).", "Our DFT code, DD-RSH-CAM's screened stand-in single point with band energies (26 atoms, 20 k-points, bands at 4 k-points): 99 s on 16 vCPUs (AMD EPYC).", "Our DFT code, r²SCAN single point (26 atoms, 36 k-points): 28 s on 4 vCPUs (Intel Xeon).", "Our DFT code, HSE06 single point with band energies (26 atoms, 20 k-points, bands at 4 k-points): 2.4 min on 16 vCPUs (Intel Xeon).", "Our DFT code, r²SCAN single point with band energies (26 atoms, 60 k-points, bands at 4 k-points): 6 s on 16 vCPUs (AMD EPYC).", "Our DFT code, r²SCAN DFPT Γ-point phonons, permittivity and Born charges with their ground state (26 atoms, 36 k-points, further k-points of its own for the field's response): 1.9 min on 16 vCPUs (Intel Xeon).", "pydefect, finite-size charge corrections, 18 runs: 2 to 4 s each on 4 vCPUs (AMD EPYC), summing to 49 s.", "Its runs, timed or not, include those on the perfect crystal, and the semilocal search for the defect's structures."]}}